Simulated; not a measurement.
{"formula": "YRh2B2C", "space_group": "I4/mmm", "property": "pair of antisites", "of": {"defect": "B and Rh on each other's sites", "charge": 0}, "method": {"name": "r²SCAN supercell, relaxed in a fixed cell", "program": "dft", "known_error": "It wasn't checked against measurement; in our tests larger cells changed it by up to 0.52 eV, and may change it by more where the two atoms aren't neighbours or leave their sites."}, "notes": ["Two nearby atoms of unlike elements, from among B, Rh and Y, were exchanged in a supercell of 54 atoms that repeats every 9.5 Å, and all atoms were relaxed in the fixed cell."], "values": {"energy_to_exchange_two_nearby_atoms_eV": 4.02}, "structure": {"cell": {"a": 3.766, "c": 10.359}, "sites": [["Y", "2a", 0, 0, 0], ["Rh", "4d", 0, 0.5, 0.25], ["B", "4e", 0, 0, 0.3557], ["C", "2b", 0, 0, 0.5]], "relaxed_in": "r²SCAN", "starting_structure": "a calculated one from the Materials Project"}, "ground_state": {"method": "r²SCAN", "program": "dft", "energy_above_hull_meV_per_atom": 0, "magnetic_order": "none"}, "notes_on_the_results": {"notes": ["The cheapest pair that stays exchanged is B–Rh (2.18 Å), whose exchange takes 4.02 eV.", "The mean distance to the atoms that were nearest to each site goes from 1.49 to 1.82 Å with Rh on B's site (1 C) and from 2.18 to 2.22 Å with B on Rh's site (1 Rh and 3 B, which end at 1.86 to 2.49 Å). Those atoms are each site's nearest before the swap, and needn't be so afterwards. The distances that shorten by 0.4 Å or more, to under 3.6 Å, are 2 B–Rh from 2.66 to 2.18 Å and 1 B–Rh from 3.77 to 3.35 Å.", "The final run's finer k-points raised the swap's energy by 0.10 eV, which is included. A learned potential (PET-OMat) gave DFT its first guesses, and found no other low minimum by pushing the atoms around this pair, leaving aside any in which it goes back. Also relaxed: Rh–Y (4.94 Å) from a pushed guess, 2.02 eV higher; Rh–Y (4.94 Å) from its first guess, 2.77 eV higher. Part of that comparison is only on the relaxation's coarser k-points. B–Y (3.05 Å) and Rh–Y (3.20 Å) don't count, since on relaxing one of the two atoms goes back to its own site. But the exchange of B–Y (3.05 Å) then leaves another defect, with an atom of C 1.7 Å from the nearest C site. That takes only about 2.2 eV, on the relaxation's k-points and with no further check, so the crystal may disorder more easily than its swap suggests. A further pair was relaxed only with that potential, which puts B–Y (3.69 Å) higher, though it can misrank them."]}, "run_times": {"this_property": ["The learned potential PET-OMat, relaxations of a supercell with an antisite pair, 2 runs (54 atoms): 49 s (3 defect positions) and 50 s (2 defect positions) on 16 vCPUs (AMD EPYC).", "r²SCAN relaxation in a fixed cell, 7 runs (54 atoms, 3×3×3 k-mesh): from 30 s (5 steps) to 3.9 min (30 steps) on 16 vCPUs, summing to 8.2 min.", "r²SCAN single point, 12 runs (54 atoms): from 37 s (3×3×3 k-mesh, spin-polarised) to 2.8 min (6×6×6 k-mesh) on 16 vCPUs (AMD EPYC), summing to 13 min.", "r²SCAN single point, 2 runs (6 atoms): 5 s (243 k-points) and 12 s (1,944 k-points) on 4 vCPUs (AMD EPYC).", "Together these used 6.0 vCPU-hours.", "Its runs, timed or not, include those on the perfect crystal."]}}